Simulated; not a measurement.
{"formula": "La8Te", "space_group": "P-62m", "property": "relaxed structure and formation energy", "method": {"name": "r²SCAN", "program": "dft", "known_error": "On alloys and other crystals with few anions or none in our tests, it missed measured formation enthalpies by 0.05 eV per atom and volumes by 1.5% on average. Its competing phases and elements may have used any of our builds. Put on one zero, their energies agreed within 0.13 meV per atom in nine of ten, but about one magnetic run in fifty ended in another state."}, "notes": ["A learned potential took the relaxation's first steps, and DFT finished it. No distortion of lower symmetry was looked for, except any that an order of spins or orbitals brings, so the crystal may be unstable against one.", "The values with spin–orbit coupling rest on a further run, with no atom moved and the spins started along c. All the others leave it out.", "The hull is built from a list of measured and predicted phases of these elements, in the same method. Most of those were relaxed by a learned potential and then loosely by DFT, which in a few left the potential's cell as it was.", "The states at the Fermi level are averaged over about 0.1 eV.", "A label such as La1 counts that element's sites, in the structure's order.", "The formation energy is relative to double hcp La and trigonal Te.", "Our list of phases has no other structure of this formula, so none was compared."], "caution": "Some of these results are doubtful; see the notes after them.", "values": {"formation_energy_eV_per_atom": -0.365, "energy_above_hull_meV_per_atom": 43, "cohesive_energy_eV_per_atom": 4.11, "band_gap_eV": 0.0, "states_at_fermi_level_per_eV_per_atom": 1.34, "unenhanced_sommerfeld_coefficient_mJ_per_K2_per_mol_of_atoms": 3.16, "density_g_per_cm3": 6.19, "volume_Å3_per_atom": 36.93, "magnetic_order": "ferromagnetic", "kind_of_order_is_decided_in_this_method": false, "net_moment_μB_per_formula_unit": 1.48, "formation_energy_with_spin_orbit_eV_per_atom": -0.363, "band_gap_with_spin_orbit_eV": 0.0, "dimensions_of_bonding": 3, "is_polar": false, "nearest_neighbours_Å": {"La–Te": 3.29, "La–La": 3.62}, "neighbours": {"La1": "11 La (3 at 3.62, 6 at 3.67 and 2 at 4.04 Å)", "La2": "2 Te at 3.29 Å (76° apart) and 10 La at 3.62 to 4.04 Å", "La3": "1 Te at 3.66 Å and 12 La at 3.67 to 4.04 Å", "Te": "9 La (6 at 3.29 and 3 at 3.66 Å)"}, "lowest_mixture_of_other_formulas": [{"formula": "La", "share_of_atoms": 0.778}, {"formula": "LaTe", "space_group": "Fm-3m", "share_of_atoms": 0.222, "formation_energy_eV_per_atom": -1.836, "structure_is_from": "the Materials Project"}], "energy_above_that_mixture_meV_per_atom": 43}, "structure": {"cell": {"a": 9.75, "c": 4.037}, "sites": [["La", "2c", "1/3", "2/3", 0], ["La", "3f", 0.2663, 0, 0], ["La", "3g", 0.6241, 0, 0.5], ["Te", "1b", 0, 0, 0.5]], "relaxed_in": "r²SCAN", "before_relaxation": {"source": "a guess, made by putting other elements into another crystal's structure, and relaxing or resizing it with learned potentials", "space_group": "P-62m", "cell": {"a": 9.555, "c": 4.035}, "sites": [["La", "2c", "1/3", "2/3", 0], ["La", "3f", 0.2713, 0, 0], ["La", "3g", 0.6212, 0, 0.5], ["Te", "1b", 0, 0, 0.5]]}}, "notes_on_the_results": {"notes": ["The relaxed crystal is itself among the listed phases, one built by analogy with a form of Lu₈Te.", "The magnetic order is undecided, since the lowest states are too close to rank with confidence. DFT often gives a metal weak moments that the real one lacks, so this one's may not be real.", "Its states at the Fermi level have no value with spin–orbit coupling, since the ground state and the further runs with it and without it don't all have the same net moment, which may or may not be the coupling's doing."]}, "run_times": {"relaxation_and_ground_state": ["The learned potential PET-MAD, first guess at the structure, which DFT may not use (9 atoms): 14 s on 4 vCPUs (AMD EPYC).", "r²SCAN single point, 7 runs (9 atoms): from 17 s (144 k-points, light settings) to 85 s (160 k-points, spin-polarised, light settings) on 4 vCPUs, summing to 6.6 min.", "r²SCAN single point, 3 runs (spin-polarised, light settings): from 25 s (18 atoms, 80 k-points) to 82 s (9 atoms, 144 k-points) on 16 vCPUs (AMD EPYC), summing to 2.3 min.", "r²SCAN relaxation, 3 runs (9 atoms): from 21 s (300 k-points, 4 steps) to 98 s (144 k-points, spin-polarised, 7 steps) on 16 vCPUs (AMD EPYC), summing to 3.0 min.", "r²SCAN single point with band energies (9 atoms, 300 k-points, bands at 92 k-points, spin-polarised): 61 s on 16 vCPUs (AMD EPYC).", "r²SCAN single point with density of states, 2 runs (9 atoms, 63 k-points, 504-point k-mesh for the density of states, spin-polarised): 37 to 40 s each on 16 vCPUs (AMD EPYC).", "r²SCAN+SOC single point with density of states (9 atoms, 63 k-points, 504-point k-mesh for the density of states): 1.7 min on 16 vCPUs (AMD EPYC).", "Together these used 2.9 vCPU-hours."]}}